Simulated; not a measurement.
{"formula": "MnGa4O8", "space_group": "C2/m", "property": "relaxed structure and formation energy", "method": {"name": "r²SCAN+U (U = 1.7 eV on Mn)", "program": "dft", "known_error": "On oxides and halides with a U in our tests, it missed measured formation enthalpies by 0.03 eV per atom and volumes by 1% on average. Its competing phases and elements may have used any of our builds. Put on one zero, their energies agreed within 0.13 meV per atom in nine of ten, but about one magnetic run in fifty ended in another state."}, "notes": ["A learned potential took the relaxation's first steps, and DFT finished it. No distortion of lower symmetry was looked for, except any that an order of spins or orbitals brings, so the crystal may be unstable against one.", "The hull is built from a list of measured and predicted phases of these elements, in the same method. Most of those were relaxed by a learned potential and then loosely by DFT, which in a few left the potential's cell as it was.", "The energies of the metals with a U, and of O₂, F₂ and Cl₂, each have a shift that is fitted to measured formation enthalpies.", "A label such as Ga1 counts that element's sites, in the structure's order.", "The formation energy is relative to Mn's fitted energy, α-Ga and O₂'s fitted energy.", "Our list of phases has no other structure of this formula, so none was compared.", "In our tests on oxides, the gap in r²SCAN with a U missed measured ones by 0.5 eV on average, and was about as often too wide as too narrow.", "r²SCAN+U can choose the wrong magnetic order, or give one to a crystal that really has none."], "caution": "Some of these results are doubtful; see the notes after them.", "values": {"formation_energy_eV_per_atom": -2.094, "energy_above_hull_meV_per_atom": 4, "band_gap_eV": 2.03, "gap_is_direct": false, "least_direct_gap_eV": 2.2, "density_g_per_cm3": 5.43, "volume_Å3_per_atom": 10.86, "magnetic_order": "ferromagnetic", "kind_of_order_is_decided_in_this_method": false, "net_moment_μB_per_formula_unit": 3.0, "dimensions_of_bonding": 3, "is_polar": false, "nearest_neighbours_Å": {"Ga–O": 1.82, "Mn–O": 1.86}, "neighbours": {"Mn": "6 O (2 at 1.86 and 4 at 1.94 Å) [MnO₆ octahedron, angles 79 to 101°]", "Ga1": "6 O at 1.91 to 2.08 Å [GaO₆ octahedron, angles 80 to 103°]", "Ga2": "4 O (2 at 1.82, 1 at 1.85 and 1 at 1.87 Å) [GaO₄ tetrahedron]", "O1": "3 Ga (2 at 1.82 and 1 at 1.95 Å)", "O2": "1 Mn at 1.86 Å and 2 Ga at 1.91 Å", "O3": "4 Ga (1 at 1.87, 2 at 2.04 and 1 at 2.08 Å)", "O4": "1 Ga at 1.85 Å and 2 Mn at 1.94 Å"}, "shortest_distances_of_other_pairs_Å": {"Mn–Mn": 3.0, "Ga–Ga": 3.0, "Mn–Ga": 3.29}, "lowest_mixture_of_other_formulas": [{"formula": "Ga2O3", "space_group": "C2/m", "share_of_atoms": 0.769, "formation_energy_eV_per_atom": -2.176, "structure_is_from": "the Materials Project"}, {"formula": "MnO2", "space_group": "P4_2/mnm", "share_of_atoms": 0.231, "formation_energy_eV_per_atom": -1.836, "structure_is_from": "the Materials Project"}], "energy_above_that_mixture_meV_per_atom": 4}, "structure": {"cell": {"a": 12.173, "b": 3, "c": 9.39, "beta": 124.56}, "sites": [["Mn", "2a", 0, 0, 0], ["Ga", "4i", 0.2415, 0, 0.6395], ["Ga", "4i", 0.4647, 0, 0.2835], ["O", "4i", 0.1104, 0, 0.6968], ["O", "4i", 0.1601, 0, 0.2186], ["O", "4i", 0.3543, 0, 0.5368], ["O", "4i", 0.4398, 0, 0.07]], "relaxed_in": "r²SCAN+U (U = 1.7 eV on Mn)", "before_relaxation": {"source": "a calculated one, made by putting other elements into a structure from the Materials Project or the Crystallography Open Database and relaxing it with the learned potential PET-OMat", "space_group": "C2/m", "cell": {"a": 12.336, "b": 3.054, "c": 9.545, "beta": 124.9}, "sites": [["Mn", "2a", 0, 0, 0], ["Ga", "4i", 0.241, 0, 0.6395], ["Ga", "4i", 0.4641, 0, 0.2821], ["O", "4i", 0.1105, 0, 0.6988], ["O", "4i", 0.1602, 0, 0.2195], ["O", "4i", 0.3544, 0, 0.5366], ["O", "4i", 0.4383, 0, 0.0676]]}}, "notes_on_the_results": {"notes": ["Through its 6 O, Mn shares edges with 2 Mn, and corners with 8 Ga. Through its 6 O, Ga1 shares edges with 4 Ga, and corners with 2 Mn and 5 Ga (Ga–O–Ga 109 to 125°). Through its 4 O, Ga2 shares corners with 2 Mn and 7 Ga (Ga–O–Ga 109 to 125°).", "The magnetic order is undecided, since the lowest states are too close to rank with confidence.", "Occupations of the d shells' natural orbitals, out of 1 for each spin, with U = 1.7 eV on Mn: Mn, majority 0.99 × 3, 0.49, 0.48 and minority 0.32, 0.30, 0.15, 0.12, 0.08.", "The band gap is indirect, from Γ to a point near k = (0.98, 0.35, −0.53). Both edges of the gap belong to the majority spin. The least direct gap within one spin lies at a point near k = (0.8, 0.31, −0.6). Here k is in the reciprocal axes of the conventional cell."]}, "run_times": {"relaxation_and_ground_state": ["r²SCAN+U single point, 6 runs (13 atoms): from 9 s (81 k-points, light settings) to 16 s (128 k-points, spin-polarised, light settings) on 4 vCPUs (AMD EPYC), summing to 72 s.", "r²SCAN+U single point, 10 runs (spin-polarised): from 5 s (26 atoms, 40 k-points, light settings) to 25 s (52 atoms, 32 k-points, light settings) on 16 vCPUs (AMD EPYC), summing to 2.3 min.", "r²SCAN+U relaxation (13 atoms, 81 k-points, spin-polarised, 6 steps): 10 s on 16 vCPUs (AMD EPYC).", "r²SCAN+U single point with band energies, 3 runs (13 atoms, 320 k-points, spin-polarised): from 13 s (bands at 15 k-points) to 18 s (bands at 133 k-points) on 16 vCPUs (AMD EPYC), summing to 47 s.", "Together these used 56 vCPU-minutes."]}}